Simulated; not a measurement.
{"formula": "HfW2O8", "space_group": "P2_13", "property": "point defect", "of": {"defect": "Nb on W's site", "site": ["W", "4a", 0.8509, 0.8509, 0.8509]}, "method": {"name": "DD-RSH-CAM supercell at one k-point, with the atoms held where r²SCAN left them after a search in PBEsol, and corrected for its size", "program": "VASP 6.6.1, with our DFT code for the band gap and the permittivities, and pydefect 0.10.1 for the correction", "known_error": "Four deep acceptors' levels were 0.4 to 1.2 eV deeper than measured."}, "notes": ["Charges from +1 to −1 were calculated, in a supercell of 88 atoms whose images lie 13.0 Å apart. There, at one mean-value k-point, away from Γ, VASP relaxed twelve defect structures with PBEsol, and then, with r²SCAN, the best at each charge that the defect held. A relaxation stops, often at its first step in the second functional, once it is predicted to gain under 4 meV more in the first or 8 meV in the second, and that gain is counted. One that runs out of steps may have up to 50 meV left. The size correction (after Kumagai and Oba) uses a static permittivity of 10.3. Of two sites it is on the one that is lowest at a charge of −1, by 0.38 eV in PBEsol. Its other charges were started only there, and on another site its levels may differ.", "Where Nb has a partly filled d or f shell, its levels are less sure, since its structures and spins come from semilocal functionals, and a hybrid too can misplace such a shell.", "Each charge's spin was chosen at a k-point that splits degenerate levels, and in PBEsol unless another came close there, so a higher one may be the true one. Only the nearest neighbours are listed, so longer bonds may be left out.", "The remaining notes are on the crystal's structure and ground state.", "In a wide-gap oxide of Ti, V, Nb, Ta, Mo or W, the gap in r²SCAN is typically 0 to 15% below the measured edge of absorption, by our tests."], "caution": "Some of these results are doubtful; see the notes after them.", "structure": {"cell": {"a": 9.171}, "sites": [["Hf", "4a", 0.2515, 0.2515, 0.2515], ["W", "4a", 0.5913, 0.5913, 0.5913], ["W", "4a", 0.8509, 0.8509, 0.8509], ["O", "4a", 0.4834, 0.4834, 0.4834], ["O", "4a", 0.7418, 0.7418, 0.7418], ["O", "12b", 0.038, 0.8069, 0.8178], ["O", "12b", 0.0446, 0.3028, 0.188]], "relaxed_in": "r²SCAN", "starting_structure": "a calculated one from the Materials Project"}, "values": {"host_band_gap_eV": 7.49, "stable_charges": [0, -1], "further_charges_may_be_stable": true, "transition_levels": [{"charges": "0/-1", "above_valence_band_eV": 2.96, "below_conduction_band_eV": 4.53}]}, "ground_state": {"method": "r²SCAN", "program": "our DFT code", "energy_above_hull_meV_per_atom": 40, "magnetic_order": "none"}, "notes_on_the_results": {"notes": ["VASP then ran DD-RSH-CAM on four of the defect's structures and on the perfect cell, with the atoms held. Those are the states that were stable in r²SCAN or might become so, with any other spin that lay lowest in PBEsol but that neither of the two could hold, and the hybrid hasn't tested any other charge. The valence-band top is the perfect cell's highest level, moved by r²SCAN's step from its k-point to the true top, and the gap of 7.5 eV is DD-RSH-CAM's by our DFT code. These values leave out spin–orbit coupling, which narrows the ground state's gap by 0.07 eV. DD-RSH-CAM's share of exact exchange falls from 100% at short range to 30% at long range, which is the inverse of the crystal's electronic permittivity, and is half way between at 0.4 Å. Where a band edge is made of d levels whose shell isn't full, DD-RSH-CAM's gap can be far too wide: by 1 to 3 eV in the monoxides from MnO to NiO (Liu et al., 2020, J. Phys.: Condens. Matter 32, 015502). In our tests it is 0.7 eV too wide in TiO₂, whose shell is empty, and in LiCoO₂, whose cobalt has no moment, it is 6.5 eV where HSE06 gives 4.2.", "A charge of +1 isn't counted, since its last carriers may belong to the host, and stay near the defect only in so small a cell. But it may be a real state of the defect.", "As the Fermi level rises through the gap, the defect's charge seems to go from +1 to 0, then −1. (+1/0) isn't settled, and came out 1.58 eV above the valence-band top and 5.91 eV below the conduction-band bottom. (0/−1) lies 2.96 eV above the valence-band top and 4.53 eV below the conduction-band bottom.", "Counting from the valence-band top, the study from r²SCAN's energies, in HSE06's gap of 5.4 eV, has (0/−1) at 1.45 eV. That puts (0/−1) 3.99 eV below HSE06's conduction-band bottom. That study's energy at a charge of 0 isn't plain r²SCAN's, whose self-interaction tends to spread a carrier. The trapped hole's energy is taken from its orbital, as calculated in the same structure without that carrier.", "At a charge of −1, it has 4 O at 1.81 to 1.88 Å, where W had 4 O at 1.73 to 1.79 Å. At a charge of 0, with one unpaired electron and 80% of the atoms' spin on two O, it has 4 O at 1.86 Å, where W had 4 O at 1.73 to 1.79 Å. At a charge of +1, with two unpaired electrons and 87% of the atoms' spin on four O and one W, it has 4 O at 1.86 Å, where W had 4 O at 1.73 to 1.79 Å.", "At a charge of +1, DD-RSH-CAM leaves a force of 7.0 eV/Å, net of any in the perfect cell, on an atom, so that state might gain up to some tenths of an eV by relaxing. With self-interaction taken out, the study in r²SCAN traps a hole 1.45 eV from the valence-band top, at a charge of 0. Methods can differ by half an eV or more on such a carrier, even on one structure.", "No starting structure put a second hole into the first one's distortion, so a state with two may lie lower than any here, which would deepen its level or add one."]}, "run_times": {"this_property": ["Our DFT code, r²SCAN DFPT permittivity and Born charges with their ground state (44 atoms, 3×3×3 k-mesh, further k-points of its own for the field's response): 40 s on 16 vCPUs (AMD EPYC).", "Our DFT code, RPA@r²SCAN dielectric matrix at one q-point with its ground state (44 atoms, 1 k-point, 3,218 empty bands, 100 eV screening cutoff): 3.6 min on 16 vCPUs (Intel Xeon).", "Our DFT code, DD-RSH-CAM single point (44 atoms, 2×2×2 k-mesh): 5.4 min on 16 vCPUs (Intel Xeon).", "Our DFT code, DD-RSH-CAM's screened stand-in single point with band energies (44 atoms, 2×2×2 k-mesh, bands at 1 k-point): 3.1 min on 16 vCPUs (AMD EPYC).", "Our DFT code, HSE06 single point with band energies (44 atoms, 2×2×2 k-mesh, bands at 1 k-point): 3.5 min on 16 vCPUs (AMD EPYC).", "Our DFT code, r²SCAN single point with band energies (44 atoms, 32 k-points, bands at 4 k-points): 16 s on 16 vCPUs (AMD EPYC).", "Our DFT code, r²SCAN DFPT Γ-point phonons, permittivity and Born charges with their ground state (44 atoms, 3×3×3 k-mesh, further k-points of its own for the field's response): 4.9 min on 16 vCPUs (AMD EPYC).", "pydefect, finite-size charge corrections, 17 runs: 1 to 3 s each on 4 vCPUs, summing to 37 s.", "Its runs, timed or not, include those on the perfect crystal, and the semilocal search for the defect's structures."]}}